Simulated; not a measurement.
{"formula": "C5H6AgN3O3", "space_group": "P1", "property": "refractive index and optical absorption", "method": {"name": "r²SCAN+rVV10 by independent particles, moved to HSE06's gap, without excitons, local fields, phonons or spin–orbit coupling", "program": "dft", "known_error": "In our tests on 54 crystals with direct gaps over 1.2 eV, it missed the refractive index measured below the gap by 3% on average, while Abbe numbers were about a quarter too high, and absorption near the edge was often only half the measured."}, "notes": ["Local fields would lower the index and the absorption most for light polarised perpendicular to its layers. In our tests on four layered semiconductors, that index less the one within the layers was 0.2 to 0.6 too high, so a large birefringence may be half the real one, and a small one many times too small or of the wrong sign.", "The onsets share the error of HSE06's gap. In our tests on 80 compounds of Cu or Ag, HSE06 missed the measured gap by 0.35 eV on average, and was usually too narrow.", "Coordinates of k are in the reciprocal axes of the conventional cell.", "The remaining notes are on the crystal's structure and ground state.", "r²SCAN+rVV10 puts Cu's and Ag's filled d levels too high, so such a compound's gap is typically 0.6 to 1.1 eV too narrow, and can close."], "values": {"refractive_index_at_long_wavelengths": 1.81, "electronic_permittivity": 3.26, "refractive_index_at_589_nm": 1.86, "refractive_index_at_589_nm_by_polarisation": {"nearly perpendicular to the bc plane": 1.62, "at 54° from b": 1.92, "at 35° from c": 2.01}, "birefringence_at_long_wavelengths": 0.345, "birefringence_at_589_nm": 0.39, "abbe_number": 21, "onset_of_direct_absorption_at_1_per_μm_eV": 3.8, "onset_above_band_gap_eV": 0.16, "onset_of_direct_absorption_at_10_per_μm_eV": 4.2, "direct_absorption_at_589_nm_per_μm": 0, "efficiency_of_an_ideal_solar_cell_0.5_μm_thick_by_direct_absorption_percent": 0.4}, "structure": {"cell": {"a": 7.234, "b": 10.241, "c": 10.851, "alpha": 69.73, "beta": 72.23, "gamma": 90.59}, "sites": [["Ag", "1a", -0.0131, 0.0073, 0.0143], ["Ag", "1a", 0.0942, 0.4891, 0.9507], ["Ag", "1a", 0.3888, 0.514, 0.4822], ["Ag", "1a", 0.5578, 0.4804, 0.9228], ["C", "1a", 0.0045, 0.7045, 0.693], ["C", "1a", 0.1315, 0.3622, 0.3688], ["C", "1a", 0.1318, 0.4333, 0.2335], ["C", "1a", 0.1657, 0.2218, 0.4053], ["C", "1a", 0.1821, 0.2355, 0.1773], ["C", "1a", 0.1908, 0.1586, 0.3084], ["C", "1a", 0.3739, 0.8973, 0.8454], ["C", "1a", 0.3922, 0.9536, 0.7044], ["C", "1a", 0.409, 0.7589, 0.8994], ["C", "1a", 0.4467, 0.8709, 0.6251], ["C", "1a", 0.4847, 0.735, 0.6859], ["C", "1a", 0.6481, 0.4255, 0.1921], ["C", "1a", 0.6559, 0.2227, 0.1439], ["C", "1a", 0.6734, 0.3565, 0.3204], ["C", "1a", 0.68, 0.1463, 0.2701], ["C", "1a", 0.688, 0.2132, 0.3599], ["C", "1a", 0.8547, 0.8838, 0.8252], ["C", "1a", 0.886, 0.924, 0.6832], ["C", "1a", 0.9048, 0.7541, 0.8935], ["C", "1a", 0.9604, 0.8327, 0.6171], ["O", "1a", 0.0492, 0.2619, 0.9075], ["O", "1a", 0.1871, 0.2291, 0.7138], ["O", "1a", 0.2449, 0.4309, 0.7299], ["O", "1a", 0.4505, 0.7675, 0.3777], ["O", "1a", 0.3995, 0.6954, 0.223], ["O", "1a", 0.4835, 0.9174, 0.1711], ["O", "1a", 0.5249, 0.2556, 0.8671], ["O", "1a", 0.7059, 0.2262, 0.6801], ["O", "1a", 0.7375, 0.427, 0.7031], ["O", "1a", 0.9183, 0.6917, 0.4063], ["O", "1a", 0.88, 0.7215, 0.2079], ["O", "1a", 0.9723, 0.9012, 0.2488], ["N", "1a", 0.0993, 0.4308, 0.4628], ["N", "1a", 0.1546, 0.371, 0.1408], ["N", "1a", 0.1609, 0.3058, 0.7825], ["N", "1a", 0.3209, 0.9749, 0.9317], ["N", "1a", 0.4442, 0.7932, 0.2571], ["N", "1a", 0.4651, 0.6803, 0.8212], ["N", "1a", 0.6397, 0.3603, 0.1059], ["N", "1a", 0.6561, 0.3038, 0.7498], ["N", "1a", 0.6797, 0.4326, 0.4048], ["N", "1a", 0.7803, 0.9704, 0.8998], ["N", "1a", 0.9236, 0.7709, 0.2882], ["N", "1a", 0.9785, 0.6667, 0.8292], ["H", "1a", 0.0221, 0.3664, 0.5613], ["H", "1a", 0.0626, 0.6302, 0.6451], ["H", "1a", 0.034, 0.5194, 0.4355], ["H", "1a", 0.1084, 0.5428, 0.2004], ["H", "1a", 0.1714, 0.1649, 0.5087], ["H", "1a", 0.1989, 0.1895, 0.099], ["H", "1a", 0.2181, 0.0502, 0.3322], ["H", "1a", 0.3534, 0.933, 0.0215], ["H", "1a", 0.3649, 0.0608, 0.6596], ["H", "1a", 0.383, 0.0773, 0.8834], ["H", "1a", 0.3961, 0.7116, 1.0085], ["H", "1a", 0.4602, 0.9097, 0.516], ["H", "1a", 0.5331, 0.6686, 0.6262], ["H", "1a", 0.63, 0.536, 0.1604], ["H", "1a", 0.6454, 0.1736, 0.0722], ["H", "1a", 0.7221, 0.3776, 0.4873], ["H", "1a", 0.6665, 0.9217, 0.9897], ["H", "1a", 0.6923, 0.0354, 0.2961], ["H", "1a", 0.7072, 0.1564, 0.4592], ["H", "1a", 0.7619, 0.5289, 0.3496], ["H", "1a", 0.7408, 0.0587, 0.8396], ["H", "1a", 0.8481, 0.0243, 0.6273], ["H", "1a", 0.8876, 0.7217, 1.0031], ["H", "1a", 0.9805, 0.8575, 0.508]], "relaxed_in": "r²SCAN+rVV10", "starting_structure": "a measured one from the Crystallography Open Database"}, "ground_state": {"method": "r²SCAN+rVV10", "program": "dft", "energy_above_hull_meV_per_atom": 424, "magnetic_order": "none"}, "notes_on_the_results": {"notes": ["Every transition is moved up by 0.96 eV, which makes the least direct gap 3.65 eV, as in HSE06. That is also its band gap, to within 0.02 eV.", "The transition across r²SCAN+rVV10's least direct gap, at the zone-boundary point k = (0, 0.5, 0), is forbidden or nearly so: its Kane energy 2|p|²/m is under 0.01 eV. The first transition at that point whose mean Kane energy is 1 eV or more lies 1.44 eV higher.", "Some polarisation reaches 1 per μm at 3.69 eV, and at 3.90 eV all of them do, a spread of 0.21 eV. The first polarisation lies at 46° from a and the last at 47° from a, 86° apart.", "Up to 11 eV, the mean ε₂, smoothed by 0.1 eV, has peaks of 1.3 at 4.4 eV, 3.3 at 5.3 eV, 5.5 at 6.7 eV and 1.6 at 7.6 eV.", "The remaining notes are on the crystal's structure and ground state.", "Its volume ends 6% smaller than in the measured structure from which it began. The calculation leaves out thermal and zero-point expansion."]}, "run_times": {"this_property": ["HSE06 single point with band energies (72 atoms, 12 k-points, bands at 6 k-points): 68 s on 32 vCPUs (AMD EPYC).", "r²SCAN+rVV10 single point with independent-particle optics (72 atoms, 36 k-points, 329 bands, k·p interpolation between the k-points): 2.5 min on 16 vCPUs (AMD EPYC).", "r²SCAN+rVV10 single point with independent-particle optics (72 atoms, 36 k-points, 1 k-point for the optics, 101 empty bands): 91 s on 16 vCPUs (AMD EPYC).", "Together these used 1.7 vCPU-hours."]}}